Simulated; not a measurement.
{"material": "amorphous Ni₅₂Si₂₉Nb₁₉", "nominal_atomic_percent": {"Nb": 19.0, "Ni": 52.0, "Si": 29.0}, "how_its_cells_were_made": "The learned potential PET-MAD-S 1.6 cooled 6 melts of about 100 atoms (starting temperature 1900 to 2300 K) at 21 to 26 K/ps, with its pressure corrected to DFT's, to 45% of their starting temperature, and then to 300 K in a few ps. VASP, in r²SCAN at one k-point, without spin, then relaxed each glass's atoms and volume at 0 K. So fast a quench leaves more disorder than a real glass has, and the composition may really crystallise or unmix.", "cell": "Number 4 of 6. One cell's values scatter about the glass's.", "atoms_in_the_cell": {"Nb": 20, "Ni": 54, "Si": 30}, "structure": {"method": "A learned potential's quench, relaxed in r²SCAN by VASP.", "cubic_cell_side_angstrom": 10.883, "positions_angstrom": {"Nb": [[4.67, 7.08, 10.48], [8.03, 6.1, 5.09], [5.98, 6.78, 6.98], [2.87, 9.58, 2.24], [3.19, 8.3, 7.56], [3.07, 1.05, 3.81], [1.75, 0.41, 6.89], [2.29, 3.77, 7.64], [10.56, 2.57, 7.57], [1.95, 7.2, 4.49], [9.78, 10.5, 6.39], [3.77, 3.85, 10.17], [6.8, 5.35, 2.67], [7.11, 9.73, 10.65], [6.03, 1.26, 4.44], [8.18, 0.95, 8.69], [8.58, 8.19, 2.4], [4.0, 5.36, 1.81], [9.7, 2.03, 2.19], [9.9, 10.52, 0.48]], "Ni": [[4.93, 5.8, 4.24], [7.39, 9.38, 8.0], [10.87, 5.13, 8.02], [9.82, 10.39, 3.18], [0.13, 1.11, 4.71], [4.25, 7.6, 2.7], [3.45, 5.66, 6.11], [3.35, 10.61, 8.98], [6.39, 7.75, 4.0], [4.99, 3.37, 3.54], [7.73, 1.56, 0.23], [5.38, 0.49, 2.02], [7.33, 4.18, 7.18], [10.87, 7.53, 8.58], [1.02, 4.78, 5.42], [0.88, 3.75, 9.72], [0.85, 8.69, 6.43], [8.52, 5.63, 10.72], [7.1, 2.39, 2.52], [10.44, 6.6, 6.07], [0.71, 8.15, 0.13], [3.89, 2.65, 5.75], [5.44, 9.35, 6.36], [7.77, 3.55, 4.52], [6.21, 4.8, 0.32], [7.46, 9.91, 4.0], [1.63, 10.63, 0.02], [10.74, 0.51, 8.99], [5.7, 0.2, 8.36], [4.45, 9.85, 0.18], [1.96, 6.23, 9.56], [9.51, 4.36, 6.26], [5.21, 1.23, 10.53], [4.96, 9.89, 3.96], [6.07, 2.05, 6.86], [0.38, 8.52, 2.61], [8.55, 1.18, 4.32], [3.07, 3.02, 1.99], [8.89, 7.75, 7.31], [2.99, 9.63, 5.27], [1.14, 9.5, 8.74], [1.19, 5.22, 2.84], [10.38, 6.5, 1.5], [7.22, 7.29, 9.27], [4.88, 4.08, 7.56], [1.06, 2.83, 3.17], [9.28, 4.74, 2.9], [7.28, 0.08, 6.26], [9.19, 7.95, 10.72], [10.43, 4.13, 0.85], [3.92, 1.91, 8.25], [1.16, 2.13, 0.65], [8.07, 3.56, 9.49], [9.73, 8.49, 4.77]], "Si": [[5.3, 2.89, 1.28], [2.68, 8.69, 10.2], [2.01, 7.09, 1.7], [6.23, 5.2, 9.06], [3.32, 1.05, 0.91], [5.87, 9.06, 2.03], [7.78, 0.14, 2.06], [4.31, 0.42, 6.4], [3.83, 5.85, 8.38], [2.97, 4.33, 4.14], [7.6, 8.65, 5.78], [0.92, 0.46, 2.28], [4.35, 7.8, 5.1], [6.04, 2.65, 9.08], [9.93, 2.27, 10.32], [0.89, 9.84, 4.45], [5.78, 4.19, 5.51], [1.59, 2.59, 5.45], [1.55, 6.43, 7.11], [7.03, 7.14, 0.67], [9.47, 9.4, 8.96], [1.75, 4.52, 0.77], [1.87, 1.63, 9.33], [8.3, 2.18, 6.31], [8.66, 5.71, 8.23], [5.33, 8.94, 8.83], [10.65, 5.97, 10.19], [8.15, 3.72, 0.94], [10.09, 3.24, 4.48], [10.38, 6.51, 3.8]]}}, "density": {"method": "The volume that VASP's r²SCAN gave after the learned potential's quench.", "known_error": "Against 31 measured amorphous metals it was 3% high on average, and its root-mean-square error in a change was 9%.", "g_per_cm3": 7.56}, "resistivity": {"method": "Calculated by the Kubo–Greenwood formula, in r²SCAN without spin, by our plane-wave PAW DFT code, at 500 eV on a shifted 3×3×3 mesh. The formula's delta function is broadened to a half-width of 0.1 eV at 1/e of its height. The conductivity is averaged over the axes. The structure is VASP's relaxed one, with no thermal motion, so the temperature enters only by the Fermi function. Spin–orbit coupling, localisation beyond the cell, and a real sample's impurities, voids and surfaces are left out.", "known_error": "It narrowly missed our bar on 93 measured amorphous metals with under 40% of Mn, Fe and Co. It was about 10% low on average, and the root-mean-square error of the logarithm was 26% (32% among films), against 53% for one constant. By a split made afterwards, the 71 that are based on transition metals give 21% against 28%, with 83% of clearly different pairs in the right order, where our bar is 85%. All ten that measure over 300 µΩ cm came out at 0.4 to 0.7 of that. Only one of the 93 held nitrogen, and none was a boride or phosphide of an early transition metal.", "at_300_k_microohm_cm": 183.0, "at_other_broadenings_microohm_cm": {"0.05 eV": 195.0, "0.2 eV": 175.0, "0.4 eV": 175.0}, "notes_on_the_results": {"cautions": ["Among the checked alloys that were calculated at 100 to 200 µΩ cm, one constant did as well as this method (22%), so a small difference from another such alloy may not be real."]}}, "density_of_states": {"method": "Our sums over the same levels, in r²SCAN without spin, by our plane-wave PAW DFT code, each broadened by exp(−x²/s²) with s = 0.15 eV, and counting both spins.", "known_error": "It wasn't checked against measurements. A measured Sommerfeld coefficient is larger than the bare one, by the electrons' coupling to vibrations and spins.", "at_the_fermi_level_per_ev_and_atom": 0.62}, "run_times": ["r²SCAN ground state and Kubo–Greenwood sums in our DFT code (104 atoms): 189 s on 16 vCPUs (AMD EPYC)."]}